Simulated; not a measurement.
{"formula": "Y2NiAg", "space_group": "Amm2", "property": "relaxed structure and formation energy", "method": {"name": "r²SCAN", "program": "dft", "known_error": "On alloys and other crystals with few anions or none in our tests, it missed measured formation enthalpies by 0.05 eV per atom and volumes by 1.5% on average. Its competing phases and elements may have used any of our builds. Put on one zero, their energies agreed within 0.13 meV per atom in nine of ten, but about one magnetic run in fifty ended in another state."}, "notes": ["A learned potential took the relaxation's first steps, and DFT finished it. No distortion of lower symmetry was looked for, except any that an order of spins or orbitals brings, so the crystal may be unstable against one.", "The hull is built from a list of measured and predicted phases of these elements, in the same method. Most of those were relaxed by a learned potential and then loosely by DFT, which in a few left the potential's cell as it was.", "In our tests the cohesive energies of 22 transition metals missed by 0.4 eV per atom on average, and a compound carries its elements' errors in proportion.", "The states at the Fermi level are averaged over about 0.1 eV.", "A label such as Y1 counts that element's sites, in the structure's order.", "The formation energy is relative to hcp Y (ferromagnetic in r²SCAN, unlike the real metal; the moments lower that metal by about 40 meV per Y atom), ferromagnetic fcc Ni and fcc Ag.", "Our list of phases has no other structure of this formula, so none was compared."], "values": {"formation_energy_eV_per_atom": -0.29, "energy_above_hull_meV_per_atom": 58, "cohesive_energy_eV_per_atom": 4.23, "band_gap_eV": 0.0, "states_at_fermi_level_per_eV_per_atom": 0.59, "unenhanced_sommerfeld_coefficient_mJ_per_K2_per_mol_of_atoms": 1.38, "density_g_per_cm3": 6.39, "volume_Å3_per_atom": 22.37, "magnetic_order": "none", "dimensions_of_bonding": 3, "is_polar": true, "nearest_neighbours_Å": {"Ni–Ag": 2.78, "Y–Ag": 2.93, "Y–Ni": 2.94}, "neighbours": {"Y1": "3 Ni (1 at 2.94 and 2 at 2.96 Å), 4 Ag at 3.03 Å and 8 Y (2 at 3.69, 4 at 3.75 and 2 at 3.78 Å)", "Y2": "3 Ag (2 at 2.93 and 1 at 2.98 Å), 4 Ni at 3.02 Å and 8 Y (2 at 3.69, 4 at 3.75 and 2 at 3.78 Å)", "Ni": "2 Ag at 2.78 Å and 7 Y (1 at 2.94, 2 at 2.96 and 4 at 3.02 Å)", "Ag": "2 Ni at 2.78 Å and 7 Y (2 at 2.93, 1 at 2.98 and 4 at 3.03 Å)"}, "shortest_distances_of_other_pairs_Å": {"Ni–Ni": 3.78, "Ag–Ag": 3.78}, "lowest_mixture_of_other_formulas": [{"formula": "YAg", "space_group": "Pm-3m", "share_of_atoms": 0.5, "formation_energy_eV_per_atom": -0.323, "structure_is_from": "the Materials Project"}, {"formula": "YNi", "space_group": "Pnma", "share_of_atoms": 0.5, "formation_energy_eV_per_atom": -0.374, "structure_is_from": "the Materials Project"}], "energy_above_that_mixture_meV_per_atom": 58}, "structure": {"cell": {"a": 4.535, "b": 3.779, "c": 10.44}, "sites": [["Y", "2a", 0, 0, 0], ["Y", "2b", 0.5, 0, 0.2792], ["Ni", "2a", 0, 0, 0.718], ["Ag", "2b", 0.5, 0, 0.5646]], "relaxed_in": "r²SCAN", "before_relaxation": {"source": "a calculated one from the Alexandria database", "space_group": "Amm2", "cell": {"a": 4.585, "b": 3.76, "c": 10.549}, "sites": [["Y", "2a", 0, 0, 0], ["Y", "2b", 0.5, 0, 0.2799], ["Ni", "2a", 0, 0, 0.7191], ["Ag", "2b", 0.5, 0, 0.5638]]}}, "notes_on_the_results": {"notes": ["No lower state came from starting with parallel or opposed spins."]}, "run_times": {"relaxation_and_ground_state": ["The learned potential PET-OMat, first guess at the structure, which DFT may not use (4 atoms): 10 s on 4 vCPUs (AMD EPYC).", "r²SCAN single point, 11 runs: from 10 s (4 atoms, 420 k-points, light settings) to 60 s (8 atoms, 192 k-points, spin-polarised, light settings) on 4 vCPUs (Intel Xeon), summing to 5.4 min.", "r²SCAN relaxation (4 atoms, 420 k-points, 6 steps): 28 s on 4 vCPUs (Intel Xeon).", "r²SCAN relaxation (4 atoms, 2,352 k-points, 6 steps): 30 s on 16 vCPUs (Intel Xeon).", "r²SCAN single point with band energies (4 atoms, 480 k-points, bands at 418 k-points): 25 s on 4 vCPUs (Intel Xeon).", "Together these used 34 vCPU-minutes."]}}